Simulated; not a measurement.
{"guest": "Ta", "face": "NiAl(110)", "about": "Ta in place of Al, from the face inwards. That bears on whether it gathers at the face of a growing film of NiAl, or is buried in it. The face was cut from the crystal with a = 2.88 Å, with Al and Ni outermost.", "method": "Plane-wave PAW DFT in VASP 6.6.1, with its usual datasets at 450 eV. rev-vdW-DF2 made the structures, from the proposals of the learned potential PET-MAD. RPBE, BEEF-vdW and r²SCAN+rVV10 are single points on those, with all lengths scaled to each one's own lattice. The face is an ideal one, in a small cell with no other defect, and energies are electronic unless they say otherwise. The slab is Al36Ni36, 10.3 Å thick with its lowest 24 atoms held, in a cell of 0.70 nm² by 23.7 Å. Its k-mesh is 3×3 for structures and 4×4 shifted for energies, which are extrapolated from a Gaussian smearing of 0.2 eV, and have a dipole correction. The slab's runs have no spin, and each state was tested for a magnet from one start in rev-vdW-DF2. Against rev-vdW-DF2's, lengths are +1.3% in RPBE, +0.7% in BEEF-vdW, -0.7% in r²SCAN+rVV10. The guest is counted from solid Ta, and the atom that it replaces from solid Al, which needn't be in equilibrium with this compound.", "search": "One Al atom was replaced in each of 3 of its planes. At each site, PET-MAD relaxed 32 starts up to 1.5 Å off the site, and DFT the lowest one or two that stayed within 2.4 Å of it and left the other atoms on theirs. Any structure in which whole planes of the film had slid was set aside, even if lower, since these values are for the unfaulted film. The guest may be lower between the atoms, on top of the face, or where a neighbour has filled the site, none of which is sought here, and nor is any barrier.", "known_errors": ["Our check against measurements, mostly quoted ones, had only lone atoms in pure metals, with no halogen and only two on a lattice site. It added the interstitials' zero-point energies. For the deepest H's energy against the enthalpy of solution in the bulk, in 14 cases (H), rev-vdW-DF2 was off by a mean 0.11 eV (24% of their mean size), and by 21% in the changes between them, which met our mark. The first figure is 42% in RPBE, 52% in BEEF-vdW and 23% in r²SCAN+rVV10. For the face's state against the deepest, beside the enthalpy of segregation, in 15 cases (C, S, Si and H), rev-vdW-DF2 was off by a mean 0.29 eV (23% of their mean size), and by 56% in the changes between them, which missed our mark. The first figure is 25% in RPBE, 25% in BEEF-vdW and 30% in r²SCAN+rVV10. Those on a lattice site were off by 0.70 eV (50%) and 0.75 eV (79%), against measurements that we had marked beforehand as weak.", "In random samples, the differences between a case's states and tops moved by a mean 0.01 eV (1% of their mean size) and at most 0.10 eV, in 174 cases, with two more k-points each way in rev-vdW-DF2. Lone atoms' formation energies then moved by a mean 0.01 eV (1% of their mean size) and at most 0.14 eV, in 171 cases. The Bader charges' grid wasn't tested.", "Our DFT code, a second code with its own datasets, differed on the energies between states and tops by a mean 0.02 eV (1% of their mean size) and at most 0.14 eV, in 122 cases, and in r²SCAN+rVV10 by a mean 0.02 eV (1% of their mean size) and at most 0.15 eV, in 122 cases. It didn't repeat the formation energies.", "On lattice sites, a larger slab moved those differences in rev-vdW-DF2 by a mean 0.11 eV (13% of their mean size) and at most 0.53 eV, in 18 cases, and the formation energies by a mean 0.09 eV (5% of their mean size) and at most 0.59 eV, in 20 cases.", "Between the atoms, a larger slab moved those differences in rev-vdW-DF2 by a mean 0.08 eV (4% of their mean size) and at most 0.37 eV, in 9 cases, and the formation energies by a mean 0.05 eV (4% of their mean size) and at most 0.20 eV, in 9 cases.", "With three times the starts, on the same potential, 1 of 119 states and 1 of 15 tops were new or over 0.05 eV lower."], "sites": [{"site_under_the_outermost_atoms_Å": 0.0, "the_guest_lies": "in the site", "formation_energy_eV": {"rev-vdW-DF2": 1.5, "RPBE": 1.39, "BEEF-vdW": 1.52, "r²SCAN+rVV10": 1.48, "range": "0.13 eV, 9% of their mean size", "signs": "agree"}, "energy_over_that_at_4.2_Å_eV": {"rev-vdW-DF2": 0.16, "RPBE": 0.11, "BEEF-vdW": 0.12, "r²SCAN+rVV10": 0.01, "range": "0.15 eV, of values near zero", "signs": "too near zero to tell"}, "in_rev-vdW-DF2": {"move_off_the_site_Å": 0.03, "height_over_the_clean_face's_outermost_atoms_Å": 0.03, "nearest_neighbours_Å": {"Ni": [2.52, 2.52, 2.53, 2.53, 2.53, 2.53], "Al": [2.9, 2.9, 2.98, 2.98]}, "bader_charge_e": 0.89, "largest_move_of_a_film_atom_Å": 0.08, "it_and_its_neighbours_Å": "Ta 0.00 0.00 0.03; Ni -1.44 -2.06 -0.18; Ni 1.44 2.06 -0.18; Ni -2.42 0.70 -0.18; Ni 2.42 -0.70 -0.18; Ni -0.46 1.31 -2.08; Ni 0.46 -1.31 -2.08; Al -0.96 2.73 0.03; Al 0.96 -2.73 0.03; Al 1.94 0.69 -2.12; Al -1.94 -0.69 -2.12"}}, {"site_under_the_outermost_atoms_Å": 2.1, "the_guest_lies": "in the site", "formation_energy_eV": {"rev-vdW-DF2": 1.02, "RPBE": 0.96, "BEEF-vdW": 1.08, "r²SCAN+rVV10": 1.13, "range": "0.17 eV, 16% of their mean size", "signs": "agree"}, "energy_over_that_at_4.2_Å_eV": {"rev-vdW-DF2": -0.32, "RPBE": -0.32, "BEEF-vdW": -0.32, "r²SCAN+rVV10": -0.34, "range": "0.02 eV, 6% of their mean size", "signs": "agree"}, "in_rev-vdW-DF2": {"move_off_the_site_Å": 0.09, "height_over_the_clean_face's_outermost_atoms_Å": -2.03, "nearest_neighbours_Å": {"Ni": [2.44, 2.44, 2.52, 2.52, 2.52, 2.52, 2.57, 2.57], "Al": [2.91, 2.91, 2.93, 2.93, 2.95, 2.95]}, "bader_charge_e": 0.99, "largest_move_of_a_film_atom_Å": 0.12, "it_and_its_neighbours_Å": "Ta 0.00 0.00 -2.03; Ni -0.50 1.40 -0.09; Ni 0.50 -1.40 -0.09; Ni -1.44 -2.06 -2.13; Ni 1.44 2.06 -2.13; Ni -2.43 0.70 -2.12; Ni 2.43 -0.70 -2.12; Ni -0.48 1.37 -4.14; Ni 0.48 -1.37 -4.14; Al -0.97 2.75 -2.09; Al 0.97 -2.75 -2.09; Al -1.95 -0.70 0.05; Al 1.95 0.70 0.05; Al 1.92 0.68 -4.17; Al -1.92 -0.68 -4.17"}}, {"site_under_the_outermost_atoms_Å": 4.2, "the_guest_lies": "in the site", "formation_energy_eV": {"rev-vdW-DF2": 1.34, "RPBE": 1.28, "BEEF-vdW": 1.4, "r²SCAN+rVV10": 1.47, "range": "0.19 eV, 14% of their mean size", "signs": "agree"}, "in_rev-vdW-DF2": {"move_off_the_site_Å": 0.06, "height_over_the_clean_face's_outermost_atoms_Å": -4.11, "nearest_neighbours_Å": {"Ni": [2.51, 2.51, 2.52, 2.52, 2.52, 2.52, 2.54, 2.54], "Al": [2.91, 2.91, 2.91, 2.91, 2.93, 2.93]}, "bader_charge_e": 0.98, "largest_move_of_a_film_atom_Å": 0.09, "it_and_its_neighbours_Å": "Ta 0.00 0.00 -4.11; Ni -0.49 1.37 -2.06; Ni 0.49 -1.37 -2.06; Ni 1.46 2.05 -4.13; Ni -1.46 -2.05 -4.13; Ni -2.43 0.68 -4.12; Ni 2.43 -0.68 -4.12; Ni -0.47 1.36 -6.20; Ni 0.47 -1.36 -6.20; Al -1.94 -0.69 -2.05; Al 1.94 0.69 -2.05; Al 0.97 -2.74 -4.14; Al -0.97 2.74 -4.14; Al -1.94 -0.68 -6.20; Al 1.94 0.68 -6.20"}}], "run_times": ["rev-vdW-DF2 single points on a crystal at several volumes in VASP, 3 runs (1 to 2 atoms): 364 to 398 s each on 16 vCPUs (AMD EPYC).", "RPBE single points on a crystal at several volumes in VASP, 3 runs (1 to 2 atoms): 19 to 28 s each on 16 vCPUs (AMD EPYC).", "BEEF-vdW single points on a crystal at several volumes in VASP, 3 runs (1 to 2 atoms): 347 to 386 s each on 16 vCPUs (AMD EPYC).", "r²SCAN+rVV10 single points on a crystal at several volumes in VASP, 3 runs (1 to 2 atoms): 86 to 100 s each on 16 vCPUs (AMD EPYC).", "a search with the learned potential PET-MAD, 4 runs (72 atoms): 49 to 53 s each on 16 vCPUs (AMD EPYC).", "rev-vdW-DF2 relaxation of a slab in VASP, with the learned potential PET-MAD choosing the steps, 5 runs (72 atoms): 601 to 826 s each on 16 vCPUs (AMD EPYC, Intel Xeon).", "rev-vdW-DF2 single point on a slab in VASP, with Bader's charges by critic2, 4 runs (72 atoms): 453 to 804 s each on 16 vCPUs (AMD EPYC, Intel Xeon).", "RPBE, BEEF-vdW and r²SCAN+rVV10 single points on a slab in VASP, 4 runs (72 atoms): 2,386 to 4,931 s each on 16 vCPUs (AMD EPYC).", "rev-vdW-DF2 test for spin in VASP, 4 runs (72 atoms): 1,013 to 1,816 s each on 16 vCPUs (AMD EPYC)."]}